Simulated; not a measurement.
{"material": "ZrO2 with Sn on 6.25% of the cation sites, as a (111) film at 0% biaxial strain", "wanted": "its permittivity, stiffness and piezoelectric constants", "series": ["ZrO2 with 2 X on cation sites, in a cell of 32 formula units, as a (111) film at 0% strain: the element X changes", "Fluorite oxides with 2 Sn on cation sites, in a cell of 32 formula units, as a (111) film at 0% strain: the host changes", "ZrO2 with 2 Sn on cation sites, in a cell of 32 formula units, as a (111) film: the strain changes"], "method": "Plane-wave PAW DFT in our DFT code, at 0 K, in a neutral periodic cell of 32 formula units, Zr30Sn2O64, with a smooth cutoff centred at 570 eV (510 in HSE06). Structures were searched with the learned potential PET-MAD, and relaxed on the forces of r²SCAN+rVV10. The cations are in one fixed quasi-random arrangement. The search for the tetragonal phase leans against forms in which Hf and Zr lose their eighth bond, so such a form can lie lower. The film is a bulk cell with no surfaces, whose plane is held at this strain from the same composition's stress-free polar phase (positive is tensile). It can stretch and shear out of that plane. The other phases are clamped to that plane, each in the lowest of the orientations that fit it best. One that wasn't found may last in an orientation that fits less well. Values in r²SCAN, PBEsol and LDA are each relaxed again in that functional, on its own lattice. Gaps are between the last filled and the first empty level on four k-points that include Γ, after a search for lower electronic states, and HSE06's are on the r²SCAN+rVV10 structures. Optical permittivities and Born charges are by perturbation theory, on k-points that our DFT code refines. The ions' harmonic response, the stiffness and the Berry phases are by finite differences on the k-point (¼, ¼, ¼).", "definitions": "Permittivities are relative and at fixed strain, stiffnesses are at fixed field, and piezoelectric constants are the proper ones. All are those of one domain, with no part from moving walls, hopping defects or a change of phase. Axes 1, 2 and 3 are x, y and z, which lie along or near each cell's a, b and c. In the polar phase a is the long axis, and c points along the polarisation as counted from the fluorite structure. The tetragonal phase has a cell like the fluorite's, and its fourfold axis is that of its largest shift, which is usually a. d33f is along the normal of the film, with the plane across it clamped. A mean is a third of the trace. Stiffnesses are the slopes of the stress in the strained state, and C13 is that of σ3. The effective polar frequency is that at which one vibration with all the Born charges' strength would give the ions' part of the permittivity. The shifts are means along axis 3, for a field or a strain along it, and linearity is tested only there. Coordinations are Hoppe's effective ones.", "known_errors": ["Mean errors of r²SCAN+rVV10 against measurements at room temperature, with marks that were set beforehand: monoclinic and polar fluorites' static permittivity, 17% on 4 values (mark 25%); bulk yttria-stabilised zirconia's static permittivity, 21% on 4 values (mark 20%) and 44% on 1 change with doping, which misses; doped tetragonal and cubic films' static permittivity, 41% on 6 values (mark 25%), which misses; yttria-stabilised zirconia's optical permittivity, 9% on 1 value (mark 10%).", "For HfO2 and its alloys alone, the sizes were off by these amounts: static permittivity −31 to +145% (8 values).", "For ZrO2 and its alloys alone, the sizes were off by these amounts: static permittivity −11 to +27% (6 values); optical permittivity +9% (1 value).", "Laboratories differ by up to about half on these permittivities. Stiffnesses, piezoelectric constants, strained films and uncompensated vacancies weren't checked against measurements.", "Against denser k-meshes, in one or two doped cells, the semilocal permittivities, stiffnesses and e33 moved by 0.2% at most, and the shears' e by under 2%, but the one k-point splits tetragonal HfO2's two equal principal values by up to 6%.", "In 16 polar cells VASP, along our DFT code's patterns of shifts, differed on average by 2.9% in the ions' part of ε33, 3.7% in e33 and 0.6% in C33.", "In 3 doped hafnias, the standard deviation between two or three quasi-random arrangements was 0 to 2% in the monoclinic phase's mean static permittivity, 1 to 5% in the polar one's, 18 to 39% in the tetragonal one's and 7 to 43% in e33.", "In 5 doped zirconias, the standard deviation between two or three quasi-random arrangements was 0 to 1% in the monoclinic phase's mean static permittivity, 1 to 10% in the polar one's, 2 to 7% in the tetragonal one's and 3 to 32% in e33."], "phases": {"polar orthorhombic (Pca2₁)": {"mean_static_permittivity": {"r²SCAN+rVV10": 24.9, "r²SCAN": 25.8, "PBEsol": 26.2, "LDA": 24.2}, "static_permittivity_normal_to_the_film": {"r²SCAN+rVV10": 24.4, "r²SCAN": 25.2, "PBEsol": 25.7, "LDA": 24.0}, "static_permittivity_11_22_33": {"r²SCAN+rVV10": [20.8, 26.3, 27.6], "r²SCAN": [21.1, 27.5, 28.9], "PBEsol": [22.1, 28.2, 28.2], "LDA": [20.8, 26.1, 25.9]}, "mean_optical_permittivity": {"r²SCAN+rVV10": 5.03, "r²SCAN": 5.0, "PBEsol": 5.5, "LDA": 5.48}, "e33_C_per_m2": {"r²SCAN+rVV10": -2.09, "r²SCAN": -2.06, "PBEsol": -1.92, "LDA": -2.01}, "e31_C_per_m2": {"r²SCAN+rVV10": -2.42, "r²SCAN": -2.95, "PBEsol": -2.2, "LDA": -1.62}, "e32_C_per_m2": {"r²SCAN+rVV10": -2.18, "r²SCAN": -2.3, "PBEsol": -2.02, "LDA": -1.85}, "e15_C_per_m2": {"r²SCAN+rVV10": -0.37, "r²SCAN": -0.44, "PBEsol": -0.35, "LDA": -0.24}, "e24_C_per_m2": {"r²SCAN+rVV10": 0.61, "r²SCAN": 0.6, "PBEsol": 0.66, "LDA": 0.68}, "d33f_pm_per_V": {"r²SCAN+rVV10": -2.83, "r²SCAN": -3.4, "PBEsol": -2.59, "LDA": -2.06}, "C11_C22_C33_GPa": {"r²SCAN+rVV10": [334, 378, 365], "r²SCAN": [292, 373, 365], "PBEsol": [331, 367, 355], "LDA": [381, 387, 367]}, "C23_C13_C12_GPa": {"r²SCAN+rVV10": [118, 88, 128], "r²SCAN": [114, 71, 108], "PBEsol": [119, 94, 130], "LDA": [128, 116, 156]}, "C44_C55_C66_GPa": {"r²SCAN+rVV10": [87, 82, 123], "r²SCAN": [85, 73, 116], "PBEsol": [81, 78, 117], "LDA": [87, 89, 128]}, "gap_eV": {"r²SCAN+rVV10": 4.21, "r²SCAN": 4.21, "PBEsol": 3.56, "LDA": 3.61, "HSE06": 5.3}, "lattice_constants_A": {"r²SCAN+rVV10": [5.279, 5.053, 5.08], "r²SCAN": [5.3, 5.063, 5.095], "PBEsol": [5.266, 5.045, 5.07], "LDA": [5.219, 5.011, 5.029]}, "what_explains_them_in_r²SCAN+rVV10": {"volume_per_cation_site_A3": 33.88, "density_g_per_cm3": 6.124, "by_element": {"Sn": {"coordination": 6.4, "bond_A": 2.113, "bader_charge_e": 2.6, "mean_born_charge_e": 4.61, "shift_against_O_pm_per_MV_per_cm": 1.03, "shift_against_O_pm_per_percent_of_strain": -2.07}, "Zr": {"coordination": 6.7, "bond_A": 2.145, "bader_charge_e": 2.69, "mean_born_charge_e": 5.36, "shift_against_O_pm_per_MV_per_cm": 0.92, "shift_against_O_pm_per_percent_of_strain": -1.36}, "O": {"coordination": 3.4, "bond_A": 2.142, "bader_charge_e": -1.34, "mean_born_charge_e": -2.66}}, "mean_stress_in_the_plane_GPa": -0.3, "anions'_mean_polar_shift_A": 0.28, "effective_polar_frequency_per_cm": 304, "ions'_part_of_the_permittivity_33": {"linear": 22.6, "between fields of ±1 MV/cm": 22.6}, "with_the_ions_clamped": {"e33_C_per_m2": 0.64, "C33_GPa": 424}, "ions'_part_of_e33_C_per_m2": {"linear": -2.72, "between strains of ±0.5%": -2.73}}}, "tetragonal (P4₂/nmc)": {"orientation": "It has its fourfold axis at about 55° to the film's normal.", "mean_static_permittivity": {"r²SCAN+rVV10": 52.6, "r²SCAN": 62.3, "PBEsol": 57.0, "LDA": 50.1}, "static_permittivity_normal_to_the_film": {"r²SCAN+rVV10": 55.6, "r²SCAN": 66.5, "PBEsol": 59.9, "LDA": 56.2}, "static_permittivity's_principal_values": {"r²SCAN+rVV10": [18.6, 63.8, 75.4], "r²SCAN": [18.0, 77.3, 91.5], "PBEsol": [23.0, 68.7, 79.2], "LDA": [30.3, 56.1, 63.9]}, "mean_optical_permittivity": {"r²SCAN+rVV10": 5.06, "r²SCAN": 5.03, "PBEsol": 5.55, "LDA": 5.55}, "gap_eV": {"r²SCAN+rVV10": 4.64, "r²SCAN": 4.65, "PBEsol": 3.97, "LDA": 4.0, "HSE06": 5.72}, "lattice_constants_A": {"r²SCAN+rVV10": [5.228, 5.079, 5.083], "r²SCAN": [5.253, 5.091, 5.094], "PBEsol": [5.205, 5.068, 5.072], "LDA": [5.141, 5.031, 5.037]}, "share_of_Hf_and_Zr_with_eight_bonds_of_those_that_vacancies_allow": {"r²SCAN+rVV10": 1.0, "r²SCAN": 1.0, "PBEsol": 1.0, "LDA": 1.0}, "what_explains_them_in_r²SCAN+rVV10": {"angles_deg": [89.7, 90.5, 90.3], "volume_per_cation_site_A3": 33.74, "density_g_per_cm3": 6.149, "by_element": {"Sn": {"coordination": 5.4, "bond_A": 2.059, "bader_charge_e": 2.58, "mean_born_charge_e": 4.43, "shift_against_O_pm_per_MV_per_cm": 2.49}, "Zr": {"coordination": 6.5, "bond_A": 2.15, "bader_charge_e": 2.7, "mean_born_charge_e": 5.43, "shift_against_O_pm_per_MV_per_cm": 2.62}, "O": {"coordination": 3.2, "bond_A": 2.145, "bader_charge_e": -1.34, "mean_born_charge_e": -2.68}}, "mean_stress_in_the_plane_GPa": 0.1, "anions'_mean_tetragonal_shift_along_a_b_c_A": [0.28, 0.0, 0.03], "effective_polar_frequency_per_cm": 198, "ions'_part_of_the_permittivity_33": {"linear": 64.2, "between fields of ±1 MV/cm": 63.8}}}, "monoclinic (P2₁/c)": {"orientation": "It has its long axis (when stress-free) at about 55° to the film's normal, its twofold axis at about 55° to the film's normal and the normal within its acute angle.", "mean_static_permittivity": {"r²SCAN+rVV10": 26.2, "r²SCAN": 26.4, "PBEsol": 26.1, "LDA": 25.0}, "static_permittivity_normal_to_the_film": {"r²SCAN+rVV10": 22.4, "r²SCAN": 22.4, "PBEsol": 22.9, "LDA": 22.4}, "static_permittivity's_principal_values": {"r²SCAN+rVV10": [16.6, 24.3, 37.6], "r²SCAN": [16.9, 24.8, 37.6], "PBEsol": [17.5, 24.8, 36.1], "LDA": [17.0, 23.6, 34.4]}, "mean_optical_permittivity": {"r²SCAN+rVV10": 4.83, "r²SCAN": 4.81, "PBEsol": 5.27, "LDA": 5.26}, "gap_eV": {"r²SCAN+rVV10": 4.53, "r²SCAN": 4.47, "PBEsol": 3.82, "LDA": 3.9, "HSE06": 5.62}, "lattice_constants_A": {"r²SCAN+rVV10": [5.086, 5.192, 5.41], "r²SCAN": [5.099, 5.205, 5.434], "PBEsol": [5.08, 5.185, 5.404], "LDA": [5.041, 5.148, 5.346]}, "what_explains_them_in_r²SCAN+rVV10": {"angles_deg": [85.1, 88.5, 90.6], "volume_per_cation_site_A3": 35.57, "density_g_per_cm3": 5.833, "by_element": {"Sn": {"coordination": 5.9, "bond_A": 2.072, "bader_charge_e": 2.59, "mean_born_charge_e": 4.47, "shift_against_O_pm_per_MV_per_cm": 0.43}, "Zr": {"coordination": 6.2, "bond_A": 2.129, "bader_charge_e": 2.69, "mean_born_charge_e": 5.35, "shift_against_O_pm_per_MV_per_cm": 0.53}, "O": {"coordination": 3.2, "bond_A": 2.129, "bader_charge_e": -1.34, "mean_born_charge_e": -2.65}}, "mean_stress_in_the_plane_GPa": 2.5, "effective_polar_frequency_per_cm": 288, "ions'_part_of_the_permittivity_33": {"linear": 12.9, "between fields of ±1 MV/cm": 12.9}}}}, "r²SCAN+rVV10_structure_of_the_polar_phase": {"cell_A": [[10.558, -0.008, -0.006], [0.007, 10.106, -0.006], [0.007, -0.008, 10.16]], "fractional_positions": {"Sn": "0.9799 0.9938 0.9947; 0.7695 0.4942 0.7441", "Zr": "0.9844 0.9915 0.5010; 0.0146 0.7594 0.7509; 0.0166 0.7594 0.2500; 0.9836 0.4909 0.0007; 0.9870 0.4924 0.4982; 0.0157 0.2595 0.7493; 0.0153 0.2563 0.2498; 0.7631 0.9916 0.7496; 0.7664 0.9917 0.2494; 0.7348 0.7559 0.9996; 0.7341 0.7598 0.4993; 0.7662 0.4911 0.2517; 0.7335 0.2599 0.0000; 0.7353 0.2587 0.5009; 0.4858 0.9904 0.0004; 0.4844 0.9923 0.5005; 0.5142 0.7565 0.7493; 0.5159 0.7579 0.2505; 0.4846 0.4902 0.0011; 0.4845 0.4923 0.5010; 0.5144 0.2590 0.7518; 0.5160 0.2583 0.2515; 0.2654 0.9919 0.7520; 0.2655 0.9908 0.2501; 0.2350 0.7580 0.0020; 0.2346 0.7592 0.5013; 0.2646 0.4921 0.7510; 0.2652 0.4906 0.2500; 0.2346 0.2560 0.9998; 0.2352 0.2583 0.5001", "O": "0.8652 0.8580 0.8746; 0.8833 0.8557 0.6244; 0.8658 0.8554 0.3734; 0.8884 0.8583 0.1226; 0.9321 0.5910 0.8192; 0.8164 0.5910 0.5668; 0.9347 0.5896 0.3192; 0.8167 0.5903 0.0717; 0.8616 0.3591 0.8727; 0.8847 0.3583 0.6241; 0.8668 0.3549 0.3744; 0.8844 0.3551 0.1238; 0.9330 0.0920 0.8182; 0.8161 0.0903 0.5701; 0.9340 0.0893 0.3208; 0.8171 0.0902 0.0685; 0.6151 0.8901 0.8738; 0.6332 0.8952 0.6239; 0.6158 0.8947 0.3740; 0.6367 0.8919 0.1241; 0.6831 0.6564 0.8179; 0.5657 0.6615 0.5681; 0.6839 0.6598 0.3193; 0.5664 0.6590 0.0696; 0.6115 0.3903 0.8780; 0.6366 0.3966 0.6297; 0.6163 0.3938 0.3775; 0.6345 0.3939 0.1270; 0.6821 0.1580 0.8204; 0.5663 0.1628 0.5690; 0.6850 0.1602 0.3196; 0.5677 0.1582 0.0717; 0.3644 0.8556 0.8751; 0.3838 0.8567 0.6252; 0.3659 0.8559 0.3752; 0.3870 0.8558 0.1249; 0.4322 0.5899 0.8204; 0.3166 0.5911 0.5709; 0.4339 0.5894 0.3198; 0.3158 0.5890 0.0707; 0.3634 0.3561 0.8749; 0.3849 0.3571 0.6252; 0.3659 0.3562 0.3753; 0.3847 0.3544 0.1251; 0.4336 0.0897 0.8208; 0.3165 0.0904 0.5708; 0.4342 0.0904 0.3207; 0.3176 0.0889 0.0693; 0.1130 0.8966 0.8799; 0.1337 0.8946 0.6274; 0.1159 0.8939 0.3770; 0.1388 0.8892 0.1283; 0.1822 0.6621 0.8195; 0.0662 0.6607 0.5701; 0.1838 0.6587 0.3213; 0.0667 0.6575 0.0701; 0.1141 0.3943 0.8743; 0.1351 0.3946 0.6238; 0.1161 0.3929 0.3737; 0.1341 0.3901 0.1241; 0.1837 0.1611 0.8180; 0.0657 0.1610 0.5688; 0.1841 0.1593 0.3198; 0.0672 0.1549 0.0689"}}, "notes_on_the_results": {"doubts": ["In every method the monoclinic cell lies 32 to 37% of the way from the pure phase to the tetragonal phase, so its permittivity can be far from an undistorted one's."]}, "run_times": ["one phase's search with PET-MAD, and its r²SCAN+rVV10 relaxations in our DFT code, 6 runs (96 atoms): 146 to 471 s each on 8 vCPUs (AMD EPYC).", "one phase's r²SCAN+rVV10 relaxations in our DFT code as a clamped film, with starts and steps from PET-MAD, 3 runs (96 atoms): 238 to 441 s each on 8 vCPUs (AMD EPYC, Intel Xeon).", "r²SCAN+rVV10 relaxations and responses to fields and strains, for 3 phases, in our DFT code (96 atoms): 3,053 s on 16 vCPUs (AMD EPYC).", "the phases relaxed again in r²SCAN, in our DFT code, with steps from PET-MAD (96 atoms): 159 s on 8 vCPUs (Intel Xeon).", "r²SCAN relaxations and responses to fields and strains, for 3 phases, in our DFT code (96 atoms): 1,747 s on 16 vCPUs (Intel Xeon).", "the phases relaxed again in PBEsol, in our DFT code, with steps from PET-MAD (96 atoms): 157 s on 8 vCPUs (AMD EPYC).", "PBEsol relaxations and responses to fields and strains, for 3 phases, in our DFT code (96 atoms): 1,170 s on 16 vCPUs (AMD EPYC).", "the phases relaxed again in LDA, in our DFT code, with steps from PET-MAD (96 atoms): 458 s on 8 vCPUs (Intel Xeon).", "LDA relaxations and responses to fields and strains, for 3 phases, in our DFT code (96 atoms): 708 s on 16 vCPUs (AMD EPYC).", "HSE06 single points in our DFT code, with a search for lower electronic states (96 atoms): 24 s on one H100."]}